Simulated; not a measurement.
{"series": "on several surfaces: SiH₃(NSi₂H₆) binds at X–H and loses NSi₂H₆ as disilazane", "what_changes": "the surface", "about": "These values are gathered from the members' own records, and the series may have further members that aren't given here. A pair of members is compared in the methods that have both. The methods disagree on it if two put it in opposite orders, each by more than any stated margin, and it's otherwise too close to tell if one is within that margin. Signs are counted likewise. A percentage is null where the mean size is within the margin. Agreement between methods doesn't show that they're right.", "quantities": [{"quantity": "the barrier from the lowest earlier minimum on the surface to the saddle, in eV", "methods_and_checks": [{"for": ["amorphous SiO₂ with 4.1 OH per nm²", "α-cristobalite SiO₂(101) with 4.9 single silanols per nm²", "β-Si₃N₄(0001) with 6.0 NH₂ and 6.0 NH per nm²"], "about": "Plane-wave PAW DFT on slabs in the DFT code, with no zero-point terms. A learned potential proposed the structures, r²SCAN+rVV10 converged them, and any other method is a single point on those. This sort of step missed our check against measurements. Against 4 measured apparent activation energies, of silanes with silica's OH and of water with Al–CH₃, with zero-point terms added, r²SCAN+rVV10 was off by 0.27 eV on average (31% of their mean size), and too low in 2. On the same structures the error was 0.26 eV (30%) in HSE06-D3(BJ), 0.28 eV (33%) in rev-vdW-DF2, 0.48 eV (56%) in RPBE. Of 5 differences over 0.3 eV between those cases, r²SCAN+rVV10 had the right sign in 3, and was off by 0.45 eV (55%) on average. One reference was measured in supercritical CO₂, and one is our slope through two measured rates. No barrier of a metal precursor, or on a nitride, was checked. As a rough test of energies, one molecule's ligand exchanges in r²SCAN+rVV10 released this share of a whole cycle's measured heat, which includes the film's condensation: 72% for Al₂O₃. RPBE has no dispersion term, so can put a state that dispersion binds, as it does a large adsorbed molecule, far too high. The methods' agreement is therefore also counted without it. A value “on a cluster” is a hybrid's on the slab, corrected to the named method on a cluster that is cut from it, and so isn't independent of that hybrid's."}, {"for": ["hydroxylated monoclinic HfO₂(-111), with 2.3 terminal OH and 2.3 bridging OH per nm²", "hydroxylated α-Al₂O₃(0001), with 15.3 bridging OH per nm²"], "about": "Plane-wave PAW DFT on slabs in the DFT code, with no zero-point terms. A learned potential proposed the structures, r²SCAN+rVV10 converged them, and any other method is a single point on those. This sort of step missed our check against measurements. Against 4 measured apparent activation energies, of silanes with silica's OH and of water with Al–CH₃, with zero-point terms added, r²SCAN+rVV10 was off by 0.27 eV on average (31% of their mean size), and too low in 2. On the same structures the error was 0.26 eV (30%) in HSE06-D3(BJ), 0.28 eV (33%) in rev-vdW-DF2, 0.48 eV (56%) in RPBE. Of 5 differences over 0.3 eV between those cases, r²SCAN+rVV10 had the right sign in 3, and was off by 0.45 eV (55%) on average. One reference was measured in supercritical CO₂, and one is our slope through two measured rates. No barrier of a metal precursor, or on a nitride, was checked. As a rough test of energies, one molecule's ligand exchanges in r²SCAN+rVV10 released this share of a whole cycle's measured heat, which includes the film's condensation: 72% for Al₂O₃. RPBE has no dispersion term, so can put a state that dispersion binds, as it does a large adsorbed molecule, far too high. The methods' agreement is therefore also counted without it."}], "members": [{"member": "amorphous SiO₂ with 4.1 OH per nm²", "note": "It lies at whichever site of one amorphous patch its own search chose, so a difference from another member can be that of their sites.", "r²SCAN+rVV10": 0.59, "CCSD(T) on a cluster": 0.74, "HSE06-D3(BJ)": 0.72, "rev-vdW-DF2": 0.5, "RPBE": 0.52, "ωB97M-V": 0.66}, {"member": "hydroxylated monoclinic HfO₂(-111), with 2.3 terminal OH and 2.3 bridging OH per nm²", "note": "Its own record lists a doubt. ", "r²SCAN+rVV10": 0.3, "HSE06-D3(BJ)": 0.26, "rev-vdW-DF2": 0.35, "RPBE": 0.48, "ωB97M-V": 0.48}, {"member": "hydroxylated α-Al₂O₃(0001), with 15.3 bridging OH per nm²", "r²SCAN+rVV10": 0.82, "HSE06-D3(BJ)": 0.81, "rev-vdW-DF2": 0.82, "RPBE": 1.16, "ωB97M-V": 1.02}, {"member": "α-cristobalite SiO₂(101) with 4.9 single silanols per nm²", "r²SCAN+rVV10": 0.81, "CCSD(T) on a cluster": 0.86, "HSE06-D3(BJ)": 0.87, "rev-vdW-DF2": 0.72, "RPBE": 0.98, "ωB97M-V": 0.82}, {"member": "β-Si₃N₄(0001) with 6.0 NH₂ and 6.0 NH per nm²", "note": "Its value was withheld."}], "agreement": {"margin": 0.03, "all methods but CCSD(T) on a cluster and RPBE": {"on_each_member's_sign": {"agree": 4, "disagree": 0}, "on_each_pair's_order": {"agree": 5, "disagree": 1}}, "all methods": {"on_each_member's_sign": {"agree": 4, "disagree": 0}, "on_each_pair's_order": {"agree": 5, "disagree": 1}}, "HSE06-D3(BJ) against r²SCAN+rVV10": {"on_each_member's_sign": {"agree": 4, "disagree": 0}, "on_each_pair's_order": {"agree": 5, "disagree": 0, "too_close_to_tell": 1}, "mean_difference": 0.035, "mean_absolute_difference_as_percent_of_the_mean_size": 9.5, "mean_absolute_difference_in_changes_between_members_as_percent_of_their_mean_size": 32.6}, "rev-vdW-DF2 against r²SCAN+rVV10": {"on_each_member's_sign": {"agree": 4, "disagree": 0}, "on_each_pair's_order": {"agree": 5, "disagree": 0, "too_close_to_tell": 1}, "mean_difference": -0.0325, "mean_absolute_difference_as_percent_of_the_mean_size": 9.1, "mean_absolute_difference_in_changes_between_members_as_percent_of_their_mean_size": 28.7}, "ωB97M-V against r²SCAN+rVV10": {"on_each_member's_sign": {"agree": 4, "disagree": 0}, "on_each_pair's_order": {"agree": 5, "disagree": 0, "too_close_to_tell": 1}, "mean_difference": 0.115, "mean_absolute_difference_as_percent_of_the_mean_size": 18.3, "mean_absolute_difference_in_changes_between_members_as_percent_of_their_mean_size": 38.2}, "RPBE against r²SCAN+rVV10": {"on_each_member's_sign": {"agree": 4, "disagree": 0}, "on_each_pair's_order": {"agree": 5, "disagree": 0, "too_close_to_tell": 1}, "mean_difference": 0.155, "mean_absolute_difference_as_percent_of_the_mean_size": 30.2, "mean_absolute_difference_in_changes_between_members_as_percent_of_their_mean_size": 69.7}, "CCSD(T) on a cluster against r²SCAN+rVV10": {"on_each_member's_sign": {"agree": 2, "disagree": 0}, "on_each_pair's_order": {"agree": 1, "disagree": 0}, "mean_difference": 0.1, "mean_absolute_difference_as_percent_of_the_mean_size": 14.3, "mean_absolute_difference_in_changes_between_members_as_percent_of_their_mean_size": 45.5}}}, {"quantity": "the largest rise on the whole way from the reactants to the products, any desorption included, in eV", "methods_and_checks": [{"for": ["amorphous SiO₂ with 4.1 OH per nm²", "α-cristobalite SiO₂(101) with 4.9 single silanols per nm²", "β-Si₃N₄(0001) with 6.0 NH₂ and 6.0 NH per nm²"], "about": "Plane-wave PAW DFT on slabs in the DFT code, with no zero-point terms. A learned potential proposed the structures, r²SCAN+rVV10 converged them, and any other method is a single point on those. This sort of step missed our check against measurements. Against 4 measured apparent activation energies, of silanes with silica's OH and of water with Al–CH₃, with zero-point terms added, r²SCAN+rVV10 was off by 0.27 eV on average (31% of their mean size), and too low in 2. On the same structures the error was 0.26 eV (30%) in HSE06-D3(BJ), 0.28 eV (33%) in rev-vdW-DF2, 0.48 eV (56%) in RPBE. Of 5 differences over 0.3 eV between those cases, r²SCAN+rVV10 had the right sign in 3, and was off by 0.45 eV (55%) on average. One reference was measured in supercritical CO₂, and one is our slope through two measured rates. No barrier of a metal precursor, or on a nitride, was checked. As a rough test of energies, one molecule's ligand exchanges in r²SCAN+rVV10 released this share of a whole cycle's measured heat, which includes the film's condensation: 72% for Al₂O₃. RPBE has no dispersion term, so can put a state that dispersion binds, as it does a large adsorbed molecule, far too high. The methods' agreement is therefore also counted without it. A value “on a cluster” is a hybrid's on the slab, corrected to the named method on a cluster that is cut from it, and so isn't independent of that hybrid's."}, {"for": ["hydroxylated monoclinic HfO₂(-111), with 2.3 terminal OH and 2.3 bridging OH per nm²", "hydroxylated α-Al₂O₃(0001), with 15.3 bridging OH per nm²"], "about": "Plane-wave PAW DFT on slabs in the DFT code, with no zero-point terms. A learned potential proposed the structures, r²SCAN+rVV10 converged them, and any other method is a single point on those. This sort of step missed our check against measurements. Against 4 measured apparent activation energies, of silanes with silica's OH and of water with Al–CH₃, with zero-point terms added, r²SCAN+rVV10 was off by 0.27 eV on average (31% of their mean size), and too low in 2. On the same structures the error was 0.26 eV (30%) in HSE06-D3(BJ), 0.28 eV (33%) in rev-vdW-DF2, 0.48 eV (56%) in RPBE. Of 5 differences over 0.3 eV between those cases, r²SCAN+rVV10 had the right sign in 3, and was off by 0.45 eV (55%) on average. One reference was measured in supercritical CO₂, and one is our slope through two measured rates. No barrier of a metal precursor, or on a nitride, was checked. As a rough test of energies, one molecule's ligand exchanges in r²SCAN+rVV10 released this share of a whole cycle's measured heat, which includes the film's condensation: 72% for Al₂O₃. RPBE has no dispersion term, so can put a state that dispersion binds, as it does a large adsorbed molecule, far too high. The methods' agreement is therefore also counted without it."}], "members": [{"member": "amorphous SiO₂ with 4.1 OH per nm²", "note": "It lies at whichever site of one amorphous patch its own search chose, so a difference from another member can be that of their sites.", "r²SCAN+rVV10": 0.59, "CCSD(T) on a cluster": 0.74, "HSE06-D3(BJ)": 0.72, "rev-vdW-DF2": 0.5, "RPBE": 0.86, "ωB97M-V": 0.66}, {"member": "hydroxylated monoclinic HfO₂(-111), with 2.3 terminal OH and 2.3 bridging OH per nm²", "note": "Its own record lists a doubt. ", "HSE06-D3(BJ)": 0.64, "rev-vdW-DF2": 0.35, "RPBE": 0.77, "ωB97M-V": 0.48}, {"member": "hydroxylated α-Al₂O₃(0001), with 15.3 bridging OH per nm²", "r²SCAN+rVV10": 0.85, "HSE06-D3(BJ)": 0.98, "rev-vdW-DF2": 0.82, "RPBE": 1.52, "ωB97M-V": 1.02}, {"member": "α-cristobalite SiO₂(101) with 4.9 single silanols per nm²", "r²SCAN+rVV10": 0.81, "CCSD(T) on a cluster": 0.86, "HSE06-D3(BJ)": 0.87, "rev-vdW-DF2": 0.72, "RPBE": 1.17, "ωB97M-V": 0.82}, {"member": "β-Si₃N₄(0001) with 6.0 NH₂ and 6.0 NH per nm²", "note": "Its value was withheld."}]}, {"quantity": "the saddle's energy from the gas, in eV", "methods_and_checks": [{"for": ["amorphous SiO₂ with 4.1 OH per nm²", "α-cristobalite SiO₂(101) with 4.9 single silanols per nm²", "β-Si₃N₄(0001) with 6.0 NH₂ and 6.0 NH per nm²"], "about": "Plane-wave PAW DFT on slabs in the DFT code, with no zero-point terms. A learned potential proposed the structures, r²SCAN+rVV10 converged them, and any other method is a single point on those. This sort of step missed our check against measurements. Against 4 measured apparent activation energies, of silanes with silica's OH and of water with Al–CH₃, with zero-point terms added, r²SCAN+rVV10 was off by 0.27 eV on average (31% of their mean size), and too low in 2. On the same structures the error was 0.26 eV (30%) in HSE06-D3(BJ), 0.28 eV (33%) in rev-vdW-DF2, 0.48 eV (56%) in RPBE. Of 5 differences over 0.3 eV between those cases, r²SCAN+rVV10 had the right sign in 3, and was off by 0.45 eV (55%) on average. One reference was measured in supercritical CO₂, and one is our slope through two measured rates. No barrier of a metal precursor, or on a nitride, was checked. As a rough test of energies, one molecule's ligand exchanges in r²SCAN+rVV10 released this share of a whole cycle's measured heat, which includes the film's condensation: 72% for Al₂O₃. RPBE has no dispersion term, so can put a state that dispersion binds, as it does a large adsorbed molecule, far too high. The methods' agreement is therefore also counted without it. A value “on a cluster” is a hybrid's on the slab, corrected to the named method on a cluster that is cut from it, and so isn't independent of that hybrid's."}, {"for": ["hydroxylated monoclinic HfO₂(-111), with 2.3 terminal OH and 2.3 bridging OH per nm²", "hydroxylated α-Al₂O₃(0001), with 15.3 bridging OH per nm²"], "about": "Plane-wave PAW DFT on slabs in the DFT code, with no zero-point terms. A learned potential proposed the structures, r²SCAN+rVV10 converged them, and any other method is a single point on those. This sort of step missed our check against measurements. Against 4 measured apparent activation energies, of silanes with silica's OH and of water with Al–CH₃, with zero-point terms added, r²SCAN+rVV10 was off by 0.27 eV on average (31% of their mean size), and too low in 2. On the same structures the error was 0.26 eV (30%) in HSE06-D3(BJ), 0.28 eV (33%) in rev-vdW-DF2, 0.48 eV (56%) in RPBE. Of 5 differences over 0.3 eV between those cases, r²SCAN+rVV10 had the right sign in 3, and was off by 0.45 eV (55%) on average. One reference was measured in supercritical CO₂, and one is our slope through two measured rates. No barrier of a metal precursor, or on a nitride, was checked. As a rough test of energies, one molecule's ligand exchanges in r²SCAN+rVV10 released this share of a whole cycle's measured heat, which includes the film's condensation: 72% for Al₂O₃. RPBE has no dispersion term, so can put a state that dispersion binds, as it does a large adsorbed molecule, far too high. The methods' agreement is therefore also counted without it."}], "members": [{"member": "amorphous SiO₂ with 4.1 OH per nm²", "note": "It lies at whichever site of one amorphous patch its own search chose, so a difference from another member can be that of their sites.", "r²SCAN+rVV10": -0.07, "CCSD(T) on a cluster": 0.03, "HSE06-D3(BJ)": -0.16, "rev-vdW-DF2": -0.15, "RPBE": 0.86, "ωB97M-V": -0.07}, {"member": "hydroxylated monoclinic HfO₂(-111), with 2.3 terminal OH and 2.3 bridging OH per nm²", "note": "Its own record lists a doubt. ", "r²SCAN+rVV10": -0.67, "HSE06-D3(BJ)": -0.89, "rev-vdW-DF2": -0.44, "RPBE": 0.77, "ωB97M-V": -0.54}, {"member": "hydroxylated α-Al₂O₃(0001), with 15.3 bridging OH per nm²", "r²SCAN+rVV10": 0.24, "HSE06-D3(BJ)": 0.03, "rev-vdW-DF2": 0.27, "RPBE": 1.52, "ωB97M-V": 0.37}, {"member": "α-cristobalite SiO₂(101) with 4.9 single silanols per nm²", "r²SCAN+rVV10": 0.3, "CCSD(T) on a cluster": 0.34, "HSE06-D3(BJ)": 0.22, "rev-vdW-DF2": 0.23, "RPBE": 1.17, "ωB97M-V": 0.29}, {"member": "β-Si₃N₄(0001) with 6.0 NH₂ and 6.0 NH per nm²", "note": "Its value was withheld."}], "agreement": {"margin": 0.03, "all methods but CCSD(T) on a cluster and RPBE": {"on_each_member's_sign": {"agree": 3, "disagree": 0, "too_close_to_tell": 1}, "on_each_pair's_order": {"agree": 5, "disagree": 1}}, "all methods": {"on_each_member's_sign": {"agree": 1, "disagree": 2, "too_close_to_tell": 1}, "on_each_pair's_order": {"agree": 5, "disagree": 1}}, "HSE06-D3(BJ) against r²SCAN+rVV10": {"on_each_member's_sign": {"agree": 3, "disagree": 0, "too_close_to_tell": 1}, "on_each_pair's_order": {"agree": 6, "disagree": 0}, "mean_difference": -0.15, "mean_absolute_difference_as_percent_of_the_mean_size": 46.9, "mean_absolute_difference_in_changes_between_members_as_percent_of_their_mean_size": 16.8}, "rev-vdW-DF2 against r²SCAN+rVV10": {"on_each_member's_sign": {"agree": 4, "disagree": 0}, "on_each_pair's_order": {"agree": 5, "disagree": 1}, "mean_difference": 0.0275, "mean_absolute_difference_as_percent_of_the_mean_size": 32.0, "mean_absolute_difference_in_changes_between_members_as_percent_of_their_mean_size": 32.0}, "ωB97M-V against r²SCAN+rVV10": {"on_each_member's_sign": {"agree": 4, "disagree": 0}, "on_each_pair's_order": {"agree": 5, "disagree": 1}, "mean_difference": 0.0625, "mean_absolute_difference_as_percent_of_the_mean_size": 21.1, "mean_absolute_difference_in_changes_between_members_as_percent_of_their_mean_size": 17.1}, "RPBE against r²SCAN+rVV10": {"on_each_member's_sign": {"agree": 2, "disagree": 2}, "on_each_pair's_order": {"agree": 5, "disagree": 1}, "mean_difference": 1.13, "mean_absolute_difference_as_percent_of_the_mean_size": 353.1, "mean_absolute_difference_in_changes_between_members_as_percent_of_their_mean_size": 64.0}, "CCSD(T) on a cluster against r²SCAN+rVV10": {"on_each_member's_sign": {"agree": 1, "disagree": 0, "too_close_to_tell": 1}, "on_each_pair's_order": {"agree": 1, "disagree": 0}, "mean_difference": 0.07, "mean_absolute_difference_as_percent_of_the_mean_size": 37.8, "mean_absolute_difference_in_changes_between_members_as_percent_of_their_mean_size": 16.2}}}, {"quantity": "the adsorption energy, in eV"}, {"quantity": "the reaction energy, in eV", "methods_and_checks": [{"for": ["amorphous SiO₂ with 4.1 OH per nm²", "α-cristobalite SiO₂(101) with 4.9 single silanols per nm²", "β-Si₃N₄(0001) with 6.0 NH₂ and 6.0 NH per nm²"], "about": "Plane-wave PAW DFT on slabs in the DFT code, with no zero-point terms. A learned potential proposed the structures, r²SCAN+rVV10 converged them, and any other method is a single point on those. This sort of step missed our check against measurements. Against 4 measured apparent activation energies, of silanes with silica's OH and of water with Al–CH₃, with zero-point terms added, r²SCAN+rVV10 was off by 0.27 eV on average (31% of their mean size), and too low in 2. On the same structures the error was 0.26 eV (30%) in HSE06-D3(BJ), 0.28 eV (33%) in rev-vdW-DF2, 0.48 eV (56%) in RPBE. Of 5 differences over 0.3 eV between those cases, r²SCAN+rVV10 had the right sign in 3, and was off by 0.45 eV (55%) on average. One reference was measured in supercritical CO₂, and one is our slope through two measured rates. No barrier of a metal precursor, or on a nitride, was checked. As a rough test of energies, one molecule's ligand exchanges in r²SCAN+rVV10 released this share of a whole cycle's measured heat, which includes the film's condensation: 72% for Al₂O₃. RPBE has no dispersion term, so can put a state that dispersion binds, as it does a large adsorbed molecule, far too high. The methods' agreement is therefore also counted without it. A value “on a cluster” is a hybrid's on the slab, corrected to the named method on a cluster that is cut from it, and so isn't independent of that hybrid's."}, {"for": ["hydroxylated monoclinic HfO₂(-111), with 2.3 terminal OH and 2.3 bridging OH per nm²", "hydroxylated α-Al₂O₃(0001), with 15.3 bridging OH per nm²"], "about": "Plane-wave PAW DFT on slabs in the DFT code, with no zero-point terms. A learned potential proposed the structures, r²SCAN+rVV10 converged them, and any other method is a single point on those. This sort of step missed our check against measurements. Against 4 measured apparent activation energies, of silanes with silica's OH and of water with Al–CH₃, with zero-point terms added, r²SCAN+rVV10 was off by 0.27 eV on average (31% of their mean size), and too low in 2. On the same structures the error was 0.26 eV (30%) in HSE06-D3(BJ), 0.28 eV (33%) in rev-vdW-DF2, 0.48 eV (56%) in RPBE. Of 5 differences over 0.3 eV between those cases, r²SCAN+rVV10 had the right sign in 3, and was off by 0.45 eV (55%) on average. One reference was measured in supercritical CO₂, and one is our slope through two measured rates. No barrier of a metal precursor, or on a nitride, was checked. As a rough test of energies, one molecule's ligand exchanges in r²SCAN+rVV10 released this share of a whole cycle's measured heat, which includes the film's condensation: 72% for Al₂O₃. RPBE has no dispersion term, so can put a state that dispersion binds, as it does a large adsorbed molecule, far too high. The methods' agreement is therefore also counted without it."}], "members": [{"member": "amorphous SiO₂ with 4.1 OH per nm²", "note": "It lies at whichever site of one amorphous patch its own search chose, so a difference from another member can be that of their sites.", "r²SCAN+rVV10": -0.57, "HSE06-D3(BJ)": -0.62, "rev-vdW-DF2": -0.57, "RPBE": -0.41, "ωB97M-V": -0.59}, {"member": "hydroxylated monoclinic HfO₂(-111), with 2.3 terminal OH and 2.3 bridging OH per nm²", "note": "Its own record lists a doubt. In RPBE another of its products lies lower. ", "r²SCAN+rVV10": -0.82, "HSE06-D3(BJ)": -0.94, "rev-vdW-DF2": -0.54, "RPBE": -0.03, "ωB97M-V": -0.75}, {"member": "hydroxylated α-Al₂O₃(0001), with 15.3 bridging OH per nm²", "r²SCAN+rVV10": -0.59, "HSE06-D3(BJ)": -0.66, "rev-vdW-DF2": -0.55, "RPBE": -0.21, "ωB97M-V": -0.62}, {"member": "α-cristobalite SiO₂(101) with 4.9 single silanols per nm²", "r²SCAN+rVV10": -0.48, "CCSD(T) on a cluster": -0.51, "HSE06-D3(BJ)": -0.53, "rev-vdW-DF2": -0.45, "RPBE": -0.4, "ωB97M-V": -0.5}, {"member": "β-Si₃N₄(0001) with 6.0 NH₂ and 6.0 NH per nm²", "note": "Its own record lists a doubt.", "r²SCAN+rVV10": -0.17, "CCSD(T) on a cluster": -0.19, "HSE06-D3(BJ)": -0.26, "rev-vdW-DF2": -0.16, "RPBE": 0.01, "ωB97M-V": -0.19}], "agreement": {"margin": 0.03, "all methods but RPBE and CCSD(T) on a cluster": {"on_each_member's_sign": {"agree": 5, "disagree": 0}, "on_each_pair's_order": {"agree": 7, "disagree": 0, "too_close_to_tell": 3}}, "all methods": {"on_each_member's_sign": {"agree": 3, "disagree": 0, "too_close_to_tell": 2}, "on_each_pair's_order": {"agree": 4, "disagree": 5, "too_close_to_tell": 1}}, "HSE06-D3(BJ) against r²SCAN+rVV10": {"on_each_member's_sign": {"agree": 5, "disagree": 0}, "on_each_pair's_order": {"agree": 9, "disagree": 0, "too_close_to_tell": 1}, "mean_difference": -0.076, "mean_absolute_difference_as_percent_of_the_mean_size": 14.4, "mean_absolute_difference_in_changes_between_members_as_percent_of_their_mean_size": 12.8}, "rev-vdW-DF2 against r²SCAN+rVV10": {"on_each_member's_sign": {"agree": 5, "disagree": 0}, "on_each_pair's_order": {"agree": 7, "disagree": 0, "too_close_to_tell": 3}, "mean_difference": 0.072, "mean_absolute_difference_as_percent_of_the_mean_size": 13.7, "mean_absolute_difference_in_changes_between_members_as_percent_of_their_mean_size": 41.8}, "ωB97M-V against r²SCAN+rVV10": {"on_each_member's_sign": {"agree": 5, "disagree": 0}, "on_each_pair's_order": {"agree": 9, "disagree": 0, "too_close_to_tell": 1}, "mean_difference": -0.004, "mean_absolute_difference_as_percent_of_the_mean_size": 6.1, "mean_absolute_difference_in_changes_between_members_as_percent_of_their_mean_size": 14.2}, "RPBE against r²SCAN+rVV10": {"on_each_member's_sign": {"agree": 3, "disagree": 0, "too_close_to_tell": 2}, "on_each_pair's_order": {"agree": 4, "disagree": 4, "too_close_to_tell": 2}, "mean_difference": 0.318, "mean_absolute_difference_as_percent_of_the_mean_size": 60.5, "mean_absolute_difference_in_changes_between_members_as_percent_of_their_mean_size": 116.3}, "CCSD(T) on a cluster against r²SCAN+rVV10": {"on_each_member's_sign": {"agree": 2, "disagree": 0}, "on_each_pair's_order": {"agree": 1, "disagree": 0}, "mean_difference": -0.025, "mean_absolute_difference_as_percent_of_the_mean_size": 7.7, "mean_absolute_difference_in_changes_between_members_as_percent_of_their_mean_size": 3.2}}}]}